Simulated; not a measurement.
{"formula": "Ru2NbGe", "space_group": "I4/mmm", "property": "electric field gradients and quadrupole couplings", "method": {"name": "r²SCAN", "program": "dft", "known_error": "In our tests on 74 crystals, 83 quadrupole couplings of various elements lay typically 10% from the measured ones, and within 25% four times in five, though small ones can be far off."}, "notes": ["The gradients are for atoms at rest. Vzz is the tensor's principal value of largest size. A coupling is the size of eQVzz/h, for the isotope's tabulated quadrupole moment Q (Stone, IAEA, INDC(NDS)-0833, 2021)."], "caution": "Some of these results are doubtful; see the notes after them.", "values": {"sites": {"Ru": {"Vzz_1e21_V_per_m2": 3.45, "asymmetry": 0.0, "isotope": "101Ru", "quadrupole_coupling_size_MHz": 38.3, "highest_NQR_line_MHz": 11.5}, "Nb": {"Vzz_1e21_V_per_m2": -1.69, "asymmetry": 0.0, "Vzz_axis": "along c", "isotope": "93Nb", "quadrupole_coupling_size_MHz": 13.1, "highest_NQR_line_MHz": 2.18}, "Ge": {"Vzz_1e21_V_per_m2": 1.48, "asymmetry": 0.0, "isotope": "73Ge", "quadrupole_coupling_size_MHz": 7.02, "highest_NQR_line_MHz": 1.17}}}, "structure": {"cell": {"a": 4.153, "c": 6.812}, "sites": [["Ru", "4d", 0, 0.5, 0.25], ["Nb", "2a", 0, 0, 0], ["Ge", "2b", 0, 0, 0.5]], "relaxed_in": "r²SCAN", "starting_structure": "a calculated one from the Open Quantum Materials Database"}, "ground_state": {"method": "r²SCAN", "program": "dft", "energy_above_hull_meV_per_atom": 40, "magnetic_order": "none"}, "notes_on_the_results": {"notes": ["By Löwdin's projections, Nb's d orbitals hold 4.07 electrons, and dxy + dx²−y² − (dxz + dyz)/2 − dz² is −0.02, with z along the axis of Vzz. These counts move charge from anions to cations, so they compare only between sites with like neighbours, and to about 0.03 electron. A positive imbalance makes Vzz more positive, but uneven p orbitals, which aren't counted, often outweigh it.", "At Ru and Ge, a coarser mesh of k-points may change the gradient by up to a quarter, or by 0.04 × 10²¹ V/m² where it is small."]}, "run_times": {"this_property": ["r²SCAN single point with electric field gradients (4 atoms, 18,000 k-points): 14 s on 16 vCPUs (AMD EPYC).", "r²SCAN single point with electric field gradients (4 atoms, 6,400 k-points): 17 s on 4 vCPUs (AMD EPYC).", "r²SCAN single point (4 atoms, 3,888 k-points): 20 s on 4 vCPUs (AMD EPYC).", "Together these used 6.2 vCPU-minutes."]}}